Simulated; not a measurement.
{"formula": "Ge2TeS", "space_group": "P2_1/m", "property": "Seebeck coefficient against doping and temperature", "of": {"carriers": "electrons"}, "method": {"name": "Boltzmann equation at a constant relaxation time, on HSE06's bands with spin–orbit coupling, as our own script fitted them to its levels and r²SCAN's", "program": "The DFT code and BoltzTraP2 26.3.1", "known_error": "In our tests on 16 doped crystals with gaps under 1 eV in r²SCAN, it missed 66 measured coefficients by 20 μV/K in the median, and nine in ten by under 70. Our checks add no k-points between the lines that a note describes, so a value can occasionally be off by several times what they show, above all where many bands cross near an edge, as in a supercell."}, "notes": ["Each mass is that of one parabolic band with as many electrons and the same conductivity or Seebeck coefficient. Those are of the electrons alone, and count the undoped crystal's own among them.", "The values without an axis are for grains of all orientations side by side. In so low a symmetry the axes are the conductivity's principal ones, which are found anew at each doping and temperature.", "While one sign of carrier conducts, the coefficient depends on how the relaxation time changes with energy, and not on its length. The second set of values has scattering in proportion to the density of states, which in doped crystals missed measurements by more, nearly always falling short, and sometimes had the wrong sign.", "Doping only moves the Fermi level in the static crystal's bands, which is crude at 10²¹ per cm³. Phonon drag and polarons are left out, and whether the crystal can be so doped or so heated isn't calculated."], "caution": "Some of these results are doubtful; see the notes after them.", "structure": {"cell": {"a": 5.981, "b": 4.016, "c": 8.498, "beta": 98.33}, "sites": [["Ge", "2e", 0.226, 0.25, 0.4589], ["Ge", "2e", 0.2253, 0.25, 0.9159], ["Te", "2e", 0.7213, 0.25, 0.8564], ["S", "2e", 0.8316, 0.25, 0.3676]], "relaxed_in": "r²SCAN", "starting_structure": "a calculated one from the Alexandria database"}, "values": {"net_doping_per_cm3": [1e+18, 1e+19, 1e+20, 1e+21], "seebeck_coefficient_microvolt_per_K": {"300 K": [-435, -245, -104, -64], "600 K": [-569, -375, -208, -112], "900 K": [-363, -467, -288, -148]}, "seebeck_coefficient_with_scattering_by_density_of_states_microvolt_per_K": {"300 K": [-374, -185, -41, -16], "600 K": [-468, -273, -98, -36], "900 K": [-288, -338, -158, -58]}, "seebeck_coefficient_by_axis_microvolt_per_K": {"best conducting": {"300 K": [-433, -242, -95, -67], "600 K": [-555, -360, -192, -112], "900 K": [-349, -450, -274, -143]}, "second": {"300 K": [-451, -263, -132, -59], "600 K": [-610, -416, -242, -114], "900 K": [-347, -499, -316, -158]}, "third": {"300 K": [-436, -249, -155, -56], "600 K": [-630, -436, -265, -112], "900 K": [-473, -517, -329, -157]}}, "conductivity_over_relaxation_time_1e18_per_ohm_m_s": {"300 K": [0.086, 0.85, 8.1, 62], "600 K": [0.079, 0.78, 7.5, 63], "900 K": [0.11, 0.71, 6.9, 61]}, "conductivity_over_relaxation_time_by_axis_1e18_per_ohm_m_s": {"best conducting": {"300 K": [0.21, 2.1, 19, 120], "600 K": [0.18, 1.8, 16, 120], "900 K": [0.23, 1.5, 14, 120]}, "second": {"300 K": [0.028, 0.28, 3.2, 38], "600 K": [0.032, 0.33, 3.5, 37], "900 K": [0.055, 0.35, 3.6, 37]}, "third": {"300 K": [0.018, 0.18, 1.8, 30], "600 K": [0.022, 0.22, 2.4, 29], "900 K": [0.036, 0.26, 2.7, 28]}}, "undoped_seebeck_coefficient_microvolt_per_K": {"600 K": 217, "900 K": 154}, "undoped_seebeck_coefficient_with_scattering_by_density_of_states_microvolt_per_K": {"600 K": 254, "900 K": 112}, "undoped_seebeck_coefficient_by_axis_microvolt_per_K": {"best conducting": {"600 K": 169, "900 K": 175}, "second": {"600 K": 426, "900 K": 188}, "third": {"600 K": 118, "900 K": -74}}, "undoped_conductivity_over_relaxation_time_1e18_per_ohm_m_s": {"600 K": 0.0024, "900 K": 0.086}, "undoped_conductivity_over_relaxation_time_by_axis_1e18_per_ohm_m_s": {"best conducting": {"600 K": 0.005, "900 K": 0.18}, "second": {"600 K": 0.0015, "900 K": 0.048}, "third": {"600 K": 0.00068, "900 K": 0.025}}, "undoped_carriers_of_each_sign_per_cm3": {"600 K": 1.2e+16, "900 K": 4.8e+17}, "fermi_level_above_the_conduction_band_bottom_eV": {"300 K": [-0.06, 0.0, 0.11, 0.31], "600 K": [-0.19, -0.07, 0.07, 0.29], "900 K": [-0.35, -0.18, 0.01, 0.26]}, "conductivity_mass_in_electron_masses": {"300 K": [0.33, 0.33, 0.35, 0.45], "600 K": [0.36, 0.36, 0.38, 0.45], "900 K": [0.4, 0.4, 0.41, 0.46]}, "seebeck_mass_in_electron_masses": {"300 K": [0.64, 0.65, 0.81, 2.2], "600 K": [0.9, 0.92, 1.1, 2.1], "900 K": [1.3, 1.3, 1.4, 2.0]}, "highest_power_factor_over_relaxation_time_1e10_W_per_m_K2_s": {"300 K": 25, "600 K": 79, "900 K": 140}, "doping_at_that_power_factor_per_cm3": {"300 K": 1e+21, "600 K": 1e+21, "900 K": 1e+21}, "seebeck_coefficient_at_that_power_factor_microvolt_per_K": {"300 K": -64, "600 K": -112, "900 K": -148}, "with_a_coefficient_of_at_least_100_microvolt_per_K": {"highest_power_factor_over_relaxation_time_1e10_W_per_m_K2_s": {"300 K": 9.1}, "doping_at_that_power_factor_per_cm3": {"300 K": 1e+20}, "seebeck_coefficient_at_that_power_factor_microvolt_per_K": {"300 K": -100}}, "gap_of_these_bands_eV": 0.83}, "ground_state": {"method": "r²SCAN", "program": "dft", "energy_above_hull_meV_per_atom": 106, "magnetic_order": "none"}, "notes_on_the_results": {"notes": ["The bands are r²SCAN's, corrected by a fit to HSE06's own levels at 48 k-points. Near the edges the fit misses a point that is left out of it by about 4 meV, on average.", "The bands have a gap of 0.83 eV, against a gap of 0.57 eV in r²SCAN with spin–orbit coupling. HSE06 was made self-consistent on a thin k-mesh, which can widen a narrow gap by about 0.05 eV.", "Within 0.3 eV of their bottom, the conduction bands have minima at the zone-boundary point k = (0.5, 0, −0.5) (one valley) and at a point near k = (0.45, 0.43, 0.06) (4 valleys, 0.16 eV higher). Here k is in the reciprocal axes of the conventional cell. Valleys with a barrier of under 15 meV between them count as one. Where two bands cross, the interpolation can make the crossing look like a valley.", "The sums count the calculated bands' states within 1.2 eV of the band edges, with BoltzTraP2's limit on the Fermi function's argument (fd._FD_XMAX) set to 60. For the second set, our script finds the mean squared velocity at each energy in bins of 0.005 meV, on up to eight randomly shifted k-meshes.", "BoltzTraP2 interpolated the bands from 1,838 k-points that symmetry leaves distinct, and misses further points near the edges by about 3 meV. The crystal's lattice planes lie up to 8.4 Å apart, so each k-point near a band edge was put on a line of 16 across the zone, at right angles to those planes. As a check, the sums were repeated with lines of half as many, and with a Fourier series that is smoother from one line to the next, each time with other random shifts. That changes the given tables of Seebeck coefficients and conductivities by 2% or less, with a coefficient's size taken as at least 86 μV/K and at most 500.", "The undoped crystal's own electrons and holes change the coefficient by 10 μV/K or more up to 10¹⁸ per cm³ at 900 K, and the second set's often at heavier doping and lower temperature too. Those values hang on the gap, and on giving electrons and holes the same relaxation time.", "The undoped values hang on the gap, and the coefficient above all on the assumption that electrons and holes have the same relaxation time. At 600 K they hold only for a perfect crystal, since a real one's defects can outnumber so few carriers. At 300 K so few carriers cross the gap that they aren't given.", "The highest power factor is sought among the dopings of 10¹⁷ to 10²¹ per cm³ that give the coefficient the carriers' own sign, and leave the Fermi level within 0.5 eV of the gap. At 300, 600 and 900 K it is still rising at one of those limits. At 300 K its coefficient is under 100 μV/K in size, so the carriers' own conduction of heat would leave a poor thermoelectric.", "The remaining notes are on the crystal's structure and ground state.", "Without spin–orbit coupling, a narrow gap in r²SCAN of a compound of Sb, Te, Hg or Tl can be too wide as well as too narrow."]}, "run_times": {"this_property": ["r²SCAN+SOC single point with band energies, 10 runs (8 atoms, 105 k-points): from 10 s (bands at 8 k-points) to 31 s (bands at 131 k-points) on 16 vCPUs (AMD EPYC), summing to 3.2 min.", "Gaussian-process model of a hybrid's correction to the bands, 3 runs: 1 to 2 s each on 4 vCPUs (AMD EPYC), summing to 4 s.", "HSE06+SOC single point with band energies, 2 runs (8 atoms, 18 k-points, light settings): 80 s (bands at 18 k-points) and 91 s (bands at 22 k-points) on 16 vCPUs (AMD EPYC).", "r²SCAN+SOC single point with band energies, 9 runs (8 atoms, 105 k-points): from 18 s (bands at 136 k-points) to 60 s (bands at 135 k-points) on 16 vCPUs (Intel Xeon), summing to 5.4 min.", "BoltzTraP2, band interpolation and Boltzmann transport, 2 runs (8 atoms, 9 bands): 89 s (1,486 irreducible k-points) and 2.4 min (1,838 irreducible k-points) on 16 vCPUs (AMD EPYC).", "BoltzTraP2, band interpolation and Boltzmann transport (8 atoms, 9 bands, 1,838 irreducible k-points): 52 s on 4 vCPUs (AMD EPYC).", "BoltzTraP2, band interpolation and search for valleys (8 atoms, 9 bands, 625 irreducible k-points): 25 s on 4 vCPUs (AMD EPYC).", "Together these used 4.2 vCPU-hours."]}}